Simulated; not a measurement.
{"formula": "Li3Rh2NpS6", "space_group": "C2/m", "property": "altermagnetism and spin splitting", "method": {"name": "r²SCAN", "program": "dft", "known_error": "Its classing of a given order agreed with a second analysis for all 137 antiferromagnets in our tests, so it is as sure as the calculated order and structure."}, "notes": ["These values belong to the calculated collinear order, which may well not be the real one, and another order would have others.", "The values leave out spin–orbit coupling.", "The remaining notes are on the crystal's structure and ground state.", "A partly filled 5f shell has several states in r²SCAN, and a calculation can end in one that is up to 0.1 eV per atom above the lowest, with another gap and another ranking of the magnetic orders.", "The moments on neptunium are the spins alone, without the orbital moment, which opposes the spin and is usually as large or larger. The real moments on neptunium, and their order, may be quite different, or they may vanish.", "r²SCAN puts the filled 5f levels of neptunium too high and the empty ones too low, so the real gap may be much wider than r²SCAN's.", "With spin–orbit coupling a gap in r²SCAN is usually too narrow, so it needn't be nearer the real one than the gap without.", "r²SCAN can choose the wrong magnetic order, or give one to a crystal that really has none."], "values": {"is_altermagnet": false, "largest_spin_moment_within_a_sphere_μB": 3.31}, "structure": {"cell": {"a": 6.171, "b": 10.668, "c": 6.54, "beta": 108.3}, "sites": [["Li", "2a", 0, 0, 0], ["Li", "4g", 0, 0.336, 0], ["Rh", "4h", 0, 0.1668, 0.5], ["Np", "2d", 0, 0.5, 0.5], ["S", "4i", 0.2083, 0, 0.7355], ["S", "8j", 0.2371, 0.1858, 0.2672]], "relaxed_in": "r²SCAN", "starting_structure": "a calculated one from the Alexandria database"}, "ground_state": {"method": "r²SCAN", "program": "dft", "energy_above_hull_meV_per_atom": 40, "magnetic_order": "antiferromagnetic"}, "notes_on_the_results": {"notes": ["In the calculated order, spins are opposed in 2/3 of the Np–Np pairs at 6.17 Å and in none at 6.54 Å. The real crystal's pattern can be another.", "It isn't an altermagnet, since a translation takes one spin's atoms to the other's, which makes the two spins' bands the same at every k-point. None of the orders that were searched is one."]}}